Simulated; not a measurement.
{"formula": "YCoP", "space_group": "P6_3/mmc", "property": "electric field gradients and quadrupole couplings", "method": {"name": "r²SCAN", "program": "dft", "known_error": "In our tests on 74 crystals, none a known magnet or with a U, 83 quadrupole couplings lay typically 10% from the measured ones, but small ones can be far off, and in four salts with nearly degenerate d orbitals Fe's Mössbauer splittings were mostly 1.6 to 3 times too large."}, "notes": ["The gradients are for atoms at rest. Vzz is the tensor's principal value of largest size. A coupling is the size of eQVzz/h, for the isotope's tabulated quadrupole moment Q (Stone, IAEA, INDC(NDS)-0833, 2021). A site's number counts its element's sites in the structure's order.", "The gradients are those of the magnetic state, whose order, uneven filling of the orbitals or slight distortion can give a site a gradient or an asymmetry that the structure's symmetry forbids. Where it makes a site's atoms differ, the largest is given. An NQR line leaves out the hyperfine field of that order, which would split it.", "The remaining notes are on the crystal's structure and ground state.", "r²SCAN puts the magnetic metals Cr, Fe and Co too low in energy beside many of their compounds, so one that has been made can seem unstable, most of all where that element is among its competing phases.", "r²SCAN can give a metal moments that are too large, or that the real one lacks, and can choose the wrong order."], "caution": "Some of these results are doubtful; see the notes after them.", "values": {"sites": {"Y1": {"Vzz_1e21_V_per_m2": -2.01, "asymmetry": 0.0}, "Y2": {"Vzz_1e21_V_per_m2": -0.45, "asymmetry": 0.0}, "Co": {"Vzz_1e21_V_per_m2": 3.53, "asymmetry": 0.0, "Vzz_axis": "along c", "isotope": "59Co", "quadrupole_coupling_size_MHz": 35.9, "highest_NQR_line_MHz": 7.69}, "P": {"Vzz_1e21_V_per_m2": 1.95, "asymmetry": 0.0}}}, "structure": {"cell": {"a": 3.825, "c": 15.955}, "sites": [["Y", "2a", 0, 0, 0], ["Y", "2b", 0, 0, 0.25], ["Co", "4f", "1/3", "2/3", 0.1277], ["P", "4f", "1/3", "2/3", 0.624]], "relaxed_in": "r²SCAN", "starting_structure": "a guess, made by putting other elements into another crystal's structure, and relaxing or resizing it with learned potentials"}, "ground_state": {"method": "r²SCAN", "program": "dft", "energy_above_hull_meV_per_atom": 169, "magnetic_order": "ferromagnetic", "kind_of_order_is_decided_in_this_method": false}, "notes_on_the_results": {"notes": ["By Löwdin's projections, Co's d orbitals hold 8.01 electrons, and dxy + dx²−y² − (dxz + dyz)/2 − dz² is −0.12, with z along the axis of Vzz. These counts move charge from anions to cations, so they compare only between sites with like neighbours, and to about 0.03 electron. A positive imbalance makes Vzz more positive, but uneven p orbitals, which aren't counted, often outweigh it.", "At Y1, Y2 and P, a coarser mesh of k-points may change the gradient by up to a quarter, or by 0.04 × 10²¹ V/m² where it is small.", "The remaining notes are on the crystal's structure and ground state.", "Another structure of this formula, one from Alexandria in space group I4_1md, lies 6 meV per atom below the crystal.", "The magnetic order is undecided, since the lowest states are too close to rank with confidence."]}, "run_times": {"this_property": ["r²SCAN single point with electric field gradients, 2 runs (12 atoms, spin-polarised): 24 s (676 k-points) and 74 s (1,156 k-points) on 16 vCPUs (Intel Xeon).", "r²SCAN single point (12 atoms, 676 k-points, spin-polarised): 44 s on 16 vCPUs (Intel Xeon).", "Together these used 38 vCPU-minutes."]}}